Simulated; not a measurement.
{"formula": "Rb3Pu2Br8", "space_group": "C2/m", "property": "orbital make-up of the electronic states", "method": {"name": "r²SCAN+U (U = 1 eV on Pu), with Löwdin's projections of the states", "program": "dft", "known_error": "We haven't tested it with a U on an f shell, and without a U another choice of orbitals often changes a share by 10 to 60% of itself, and typically moves a centre by 0.1 eV, or by 0.3 for an early metal's d and 0.7 for a metal's p."}, "notes": ["The DFT code projects the states on free atoms' orbitals, made orthogonal by Löwdin's method, and our own script averages over energy, so counts and shares are approximate.", "A shell's centre is the mean energy of the middle 80% of its filled states, over all its element's atoms, and its marks are the means around their 10% and 90% points. Its count includes its share of the bonds, so a formally empty shell has one too.", "Energies are from the Fermi level, and states are counted down to −12 eV, or −17 for Rb 4p, Pu 6d and Br 4p. A shell may have gaps between its marks, so its centre is a mean and needn't be a level. Weight in a distant band can pull a mark far out, and the centre too.", "The U lowers the filled states of the shell that it acts on and raises the empty ones, so these figures depend on its size.", "In reality the 5f states of Pu are much changed by spin–orbit coupling and by correlation, which are left out, so their figures are only a rough guide.", "Densities of states are of both spins, and are converged to about 5%, except beside narrow peaks and in dips. Those at the Fermi level are averaged over about 0.1 eV, so beside a steep edge they take in its tail.", "The empty d shell of Rb isn't projected on, though those of Ca, Sr and Ba are. So the other atoms' figures take in part of that weight, and can read up to about a fifth higher than they would beside one of those three.", "The rest of the states lies in shells that aren't named, such as most elements' outer s, or in no orbital, as between the atoms. Most metals' empty p shells aren't projected on, so their neighbours' counts and shares take in part of that weight.", "The d shell of Pu is wide enough to take in part of the neighbours' states, so its weight in the filled states and at the Fermi level can be too high.", "These states are calculated without spin–orbit coupling, which would split Br 4p and Rb 4p.", "The remaining notes are on the crystal's structure and ground state.", "In our tests, r²SCAN+U put plutonium's dihalides, Pu₂Cl₅ and Pu₂Br₅ 40 to 110 meV per atom below mixtures of the metal and the trihalide. That is doubtful, since a study of the phase diagram of Pu and PuCl₃ found no lower chloride (Los Alamos report LADC-5728).", "The ground state's moments on plutonium are the spins alone, without the orbital moments that spin–orbit coupling brings. The real moments on plutonium, and their order, may be quite different, and in many such metals they vanish.", "r²SCAN+U can choose the wrong magnetic order, or give one to a crystal that really has none."], "caution": "The crystal's structure or ground state is in some doubt; see the notes after the results.", "structure": {"cell": {"a": 16.796, "b": 9.114, "c": 7.904, "beta": 107.47}, "sites": [["Rb", "2a", 0, 0, 0], ["Rb", "4h", 0, 0.2634, 0.5], ["Pu", "4i", 0.2518, 0, 0.5233], ["Br", "4i", 0.1287, 0, 0.725], ["Br", "4i", 0.354, 0, 0.2881], ["Br", "8j", 0.1498, 0.2376, 0.2885]], "relaxed_in": "r²SCAN+U (U = 1 eV on Pu)", "starting_structure": "a calculated one from the Alexandria database"}, "values": {"filled_shells": {"Rb 4p": {"electrons_per_atom": 6.0, "centre_eV": -12.32, "lower_mark_eV": -12.9, "upper_mark_eV": -12.0}, "Pu 6d": {"electrons_per_atom": 1.5, "centre_eV": null, "lower_mark_eV": null, "upper_mark_eV": -3.9}, "Pu 5f": {"electrons_per_atom": 5.6, "centre_eV": -1.39, "lower_mark_eV": -2.4, "upper_mark_eV": -0.7}, "Br 4p": {"electrons_per_atom": 5.5, "centre_eV": -4.12, "lower_mark_eV": -5.1, "upper_mark_eV": -3.3}}, "states_at_the_fermi_level_per_eV_per_atom": 0.75, "mean_states_per_eV_per_atom_in_ranges_from_the_fermi_level": {"−1.5 to 0 eV": 0.31, "−0.3 to 0 eV": 0.24, "0 to 0.3 eV": 0.27, "0 to 1.5 eV": 0.19}, "shares_at_the_fermi_level_percent": {"Pu 5f": 94, "Br 4p": 3, "Pu 6d": 1, "the rest": 1}, "states_at_the_fermi_level_per_eV_per_atom_of_its_element": {"Pu 6d": 0.067, "Pu 5f": 4.6, "Br 4p": 0.039}}, "ground_state": {"method": "r²SCAN+U", "program": "dft", "energy_above_hull_meV_per_atom": 60, "magnetic_order": "ferromagnetic", "kind_of_order_is_decided_in_this_method": false}, "notes_on_the_results": {"notes": ["Part of Pu 6d lies far down, among the s bands, which pull its lower mark down to −16.5 eV, and can pull its centre too, which comes out at −6.69 eV, so neither is given as a value.", "Within 1.5 eV of the Fermi level the density of states, per eV and atom and averaged over about 0.1 eV, is highest (1.32) at −1.10 eV. It stays above half of that from −1.18 to −0.98 eV. Unaveraged, it is under 0.002, as in a gap or a very light band, from about −0.97 to −0.07 eV.", "The remaining notes are on the crystal's structure and ground state.", "The lowest calculated mixture of competing phases rests on the fitted energy of Pu, with which that metal's compounds can be off by 1 eV for each of its atoms. Alloys and other metal-rich compounds of Pu are left out in r²SCAN+U, and one of them might lower the mixture.", "The magnetic order is undecided, since the lowest states are too close to rank with confidence.", "The electrons with a U may settle in several states, and this is the lowest that a search found in this cell.", "The crystal comes out as a metal with its U, which suits insulators: a U favours moments, and an order of charges or orbitals that would open a gap can be missed."]}, "run_times": {"this_property": ["r²SCAN+U single point with density of states (13 atoms, 5×5×5 k-mesh, 9×9×9 k-mesh for the density of states, spin-polarised): 6.8 min on 16 vCPUs (Intel Xeon)."]}}